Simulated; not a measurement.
{"material": "amorphous SiO₂/largely crystalline HfO₂ with an oxide layer of 50% Nd and 50% Sc", "family": "dipole layers between amorphous silica and largely crystalline hafnia", "design": {"dopant": "Sc", "codopant": "Nd", "share": 50}, "added_cations_1e14_per_cm2": {"Nd": 3.63, "Sc": 3.63}, "method": "Learned potentials made this structure. NEP89 quenched the two films, and PET-MAD relaxed them, and then, with every mass set to 25 u, melted the middle of the stack at 5000 K, held it at 3200 K for 4.5 ps, cooled it to 1400 K in 9 ps and then to 100 K, and relaxed it. r²SCAN in our DFT code at 500 eV (PAW, Γ point, dipole correction) then relaxed it for up to 12 steps, towards 0.12 eV/Å. Atoms tagged 0 stayed where the potentials put them, and those tagged 2 moved as one body. The undoped stacks' and crystalline oxides' values were calculated beforehand in our DFT code, with the same PAW files. A threshold shift is the vacuum step of a blank, which is the same stack with a layer of HfO₂, less this stack's. The learned potential is poor for open 4f shells, so it melted La in place of Nd, and only the DFT relaxation tells the two apart. There Nd is trivalent, with its 4f electrons held in the core, so their levels are left out of the gap.", "check_against_measurements": "This method missed its check: for six elements, differences between mean shifts were 0.32 V off, where 0.25 was allowed and predicting no change gives 0.44. That supports a large change's direction, and not its size. The other quantities are unchecked. No measured shift was compared for Nd. Measured with Sc alone, in other stacks: −0.05 V for a whole film of its oxide, with fixed charge taken out (Adachi et al., ECS Transactions 11(4), 157, 2007).", "limits": "There is no silicon channel, gate metal or fixed charge, and the layer was put at the interface by hand. The potentials have no explicit long-range electrostatics. PET-MAD's energies favour large dipoles more than r²SCAN's do, so it probably exaggerates differences between layers. The slab's free faces can set its gap. The melt's height is fixed by an assumed volume for each oxide, which the added thickness mostly repeats.", "note": "This is one small glass. Its step scatters from glass to glass by 0.6 to 1.2 V, depending on the layer, so only the mean of many is a prediction. A state's shares are as our DFT code divides it among the atoms, and another division would give other shares.", "caution": "Some of these results are doubtful; see the notes after them.", "zero_of_the_shifts": "The blank only adds HfO₂ to HfO₂, which should shift nothing, yet its vacuum step lies 0.26 ± 0.05 V from that of the stack with no layer, for an unknown cause. So the zero of these shifts is unsure by about that much, and those from the blank were mostly more negative than the measured ones.", "threshold_shift_of_all_cells_V": {"mean": -0.433, "standard_error": 0.063, "cells": 128, "mean_from_the_stack_with_no_layer": -0.168}, "r2SCAN": {"vacuum_step_hafnia_less_silica_eV": -0.957, "slab_gap_eV": 4.258, "highest_filled_state_shares": {"O": 0.93, "Si": 0.0, "Hf": 0.03, "Sc": 0.01, "Nd": 0.03}, "lowest_empty_state_shares": {"O": 0.41, "Si": 0.0, "Hf": 0.36, "Sc": 0.19, "Nd": 0.04}, "threshold_shift_V": -0.32, "largest_force_left_eV_per_angstrom": 0.102, "dopants": {"Nd": {"effective_coordination_number": 5.34, "oxygen_bond_angstrom": 2.403, "share_of_its_oxygens_on_Si": 0.35, "share_of_its_oxygens_on_Hf": 0.71}, "Sc": {"effective_coordination_number": 5.22, "oxygen_bond_angstrom": 2.09, "share_of_its_oxygens_on_Si": 0.25, "share_of_its_oxygens_on_Hf": 0.88}}, "Si_O_Si_bridges": 43, "oxygens_on_one_Si": 10, "O_O_bonds": 0}, "structure_from_the_learned_potentials": {"cell_angstrom": [10.5, 10.5, 29.0], "elements": "O O O O O O Si O Si Si Si O O O O O Si Si Si O O O O O O Si Si Si O O O Si O O O O Si O O O O Si O O O O Si Si O O Si Si O O Si O O O O O Si Si Si Si O O O Si O O O Si O O Hf O O Hf Hf Hf O O O Hf O O O O Hf O O O Hf O O Hf O O O O Hf O Hf O O Hf O O O O O O Hf Hf Hf O Hf Hf O O O Hf Hf O Hf O O O Hf O Hf O O O O O O O O Hf Hf O O Hf O O O Sc O Nd O O Nd O Nd O Sc O O O Nd Sc Sc O", "tags": "01000110010010111010110110011101111010000110111101110000110000011010101022221112112112212212212122211122122221112211111112221112121121212122221111111111111111111111", "positions_angstrom": [[2.609, 7.785, 8.201], [8.25, 4.664, 11.627], [5.663, 5.964, 8.418], [4.306, 8.141, 6.252], [8.296, 1.01, 6.089], [9.558, 6.962, 11.692], [8.256, 0.312, 11.276], [8.242, 5.737, 7.413], [5.286, 4.387, 8.352], [9.096, 3.29, 11.327], [10.488, 8.053, 6.366], [6.395, 3.799, 7.342], [0.072, 3.44, 12.112], [2.153, 3.563, 5.632], [5.08, 3.859, 9.899], [1.348, 9.824, 9.251], [1.386, 4.35, 11.634], [8.825, 5.439, 5.926], [1.295, 8.228, 9.005], [3.838, 4.085, 7.69], [4.665, 0.762, 10.312], [1.286, 5.772, 12.436], [0.274, 1.742, 5.922], [5.046, 2.494, 12.193], [7.091, 10.418, 10.167], [6.728, 1.001, 6.419], [0.624, 3.317, 6.167], [5.851, 6.006, 13.301], [7.735, 6.7, 9.777], [9.748, 0.097, 10.64], [6.477, 1.127, 8.047], [5.771, 0.239, 9.242], [8.279, 1.94, 11.683], [7.085, 6.808, 12.425], [5.0, 5.199, 12.172], [6.797, 8.0, 7.437], [0.438, 3.35, 9.242], [1.538, 8.068, 5.849], [9.853, 0.628, 8.117], [2.889, 5.972, 6.177], [6.051, 10.086, 5.996], [0.649, 7.243, 11.901], [1.048, 1.892, 9.631], [4.785, 4.361, 5.273], [2.959, 0.855, 12.522], [1.152, 4.559, 10.044], [4.462, 0.948, 11.951], [0.254, 0.48, 9.445], [9.567, 6.902, 5.628], [9.383, 3.313, 9.724], [8.165, 6.277, 11.288], [9.23, 1.489, 16.102], [9.976, 4.324, 5.597], [4.895, 9.647, 8.317], [7.15, 6.618, 8.23], [6.222, 2.207, 5.436], [1.065, 8.216, 13.079], [1.251, 7.511, 10.434], [7.487, 4.775, 5.163], [0.604, 3.731, 7.721], [3.409, 4.463, 6.156], [5.507, 8.925, 6.999], [6.265, 3.812, 5.722], [4.511, 3.835, 11.449], [2.89, 3.787, 11.722], [0.049, 7.833, 8.018], [8.052, 9.842, 12.522], [2.859, 7.511, 6.617], [8.332, 2.648, 15.443], [9.984, 9.557, 6.018], [4.035, 0.248, 16.333], [9.77, 0.587, 6.51], [8.877, 3.621, 21.822], [1.884, 8.872, 21.829], [7.128, 10.286, 22.308], [3.628, 1.226, 23.837], [0.05, 4.764, 20.219], [3.729, 0.744, 18.394], [8.498, 8.448, 16.324], [5.379, 2.373, 23.41], [3.691, 9.997, 20.116], [9.151, 10.411, 15.718], [3.633, 8.917, 23.788], [4.821, 8.866, 16.255], [3.596, 7.423, 19.916], [1.88, 6.15, 22.02], [7.13, 6.477, 23.832], [0.007, 10.026, 20.008], [7.129, 5.036, 22.306], [1.88, 3.622, 21.825], [0.182, 2.273, 19.733], [5.382, 3.619, 21.824], [3.629, 10.285, 22.311], [3.588, 4.762, 20.039], [8.879, 8.87, 21.826], [5.277, 8.542, 19.73], [0.131, 6.476, 23.834], [5.378, 0.899, 22.022], [7.13, 1.227, 23.832], [8.863, 4.65, 18.031], [7.241, 5.958, 18.348], [3.739, 2.195, 19.888], [8.878, 2.374, 23.408], [3.631, 3.668, 23.782], [3.1, 8.594, 15.317], [1.882, 7.621, 23.412], [1.88, 0.9, 22.021], [0.129, 1.228, 23.835], [3.631, 6.475, 23.833], [0.181, 7.506, 20.051], [5.469, 9.876, 18.177], [7.015, 7.466, 19.691], [0.129, 10.287, 22.31], [3.63, 5.036, 22.306], [8.91, 8.598, 19.736], [5.515, 4.802, 18.086], [7.112, 0.719, 18.569], [2.008, 3.297, 19.767], [7.251, 4.764, 20.135], [9.081, 7.27, 18.138], [7.29, 2.216, 19.87], [5.38, 7.622, 23.408], [1.88, 2.373, 23.41], [0.129, 8.918, 23.786], [3.531, 5.931, 18.308], [1.848, 7.142, 18.05], [7.11, 10.015, 20.215], [8.879, 0.897, 22.02], [1.878, 8.582, 19.658], [5.378, 8.87, 21.823], [1.765, 3.488, 16.393], [3.374, 5.0, 16.391], [5.38, 6.148, 22.018], [1.968, 10.013, 18.207], [7.127, 8.919, 23.782], [4.874, 7.45, 17.734], [7.13, 3.67, 23.784], [9.834, 7.341, 15.393], [0.126, 3.669, 23.781], [0.129, 5.037, 22.307], [8.88, 7.622, 23.411], [8.88, 6.149, 22.02], [8.374, 9.618, 18.053], [8.937, 3.422, 19.699], [0.369, 1.811, 16.143], [5.188, 7.319, 13.935], [8.888, 1.613, 17.79], [0.387, 0.826, 18.387], [7.392, 6.575, 16.426], [5.151, 3.522, 15.892], [1.687, 4.576, 18.218], [5.287, 10.355, 12.82], [2.396, 0.354, 14.593], [5.518, 1.981, 17.959], [1.63, 6.892, 14.923], [6.395, 4.896, 14.355], [0.161, 6.048, 18.655], [2.139, 2.073, 17.99], [3.104, 2.603, 15.243], [0.56, 4.743, 15.477], [8.749, 5.006, 15.273], [5.472, 3.386, 19.7], [6.501, 8.948, 13.336], [6.676, 9.062, 15.413]]}, "structure_after_r2SCAN": {"cell_angstrom": [10.5, 10.5, 29.0], "elements": "O O O O O O Si O Si Si Si O O O O O Si Si Si O O O O O O Si Si Si O O O Si O O O O Si O O O O Si O O O O Si Si O O Si Si O O Si O O O O O Si Si Si Si O O O Si O O O Si O O Hf O O Hf Hf Hf O O O Hf O O O O Hf O O O Hf O O Hf O O O O Hf O Hf O O Hf O O O O O O Hf Hf Hf O Hf Hf O O O Hf Hf O Hf O O O Hf O Hf O O O O O O O O Hf Hf O O Hf O O O Sc O Nd O O Nd O Nd O Sc O O O Nd Sc Sc O", "tags": "01000110010010111010110110011101111010000110111101110000110000011010101022221112112112212212212122211122122221112211111112221112121121212122221111111111111111111111", "positions_angstrom": [[2.609, 7.785, 8.201], [8.219, 4.658, 11.578], [5.663, 5.964, 8.418], [4.306, 8.141, 6.252], [8.296, 1.01, 6.089], [9.528, 6.974, 11.682], [8.277, 0.303, 11.19], [8.242, 5.737, 7.413], [5.286, 4.387, 8.352], [9.04, 3.27, 11.259], [10.488, 8.053, 6.366], [6.395, 3.799, 7.342], [0.002, 3.458, 12.051], [2.153, 3.563, 5.632], [5.073, 3.848, 9.889], [1.386, 9.857, 9.187], [1.307, 4.388, 11.584], [8.825, 5.439, 5.926], [1.296, 8.258, 8.983], [3.838, 4.085, 7.69], [4.694, 0.877, 10.216], [1.253, 5.819, 12.372], [0.274, 1.742, 5.922], [4.907, 2.512, 12.204], [7.091, 10.352, 10.122], [6.728, 1.001, 6.419], [0.624, 3.317, 6.167], [5.794, 5.966, 13.184], [7.755, 6.719, 9.747], [9.788, 0.119, 10.608], [6.477, 1.127, 8.047], [5.776, 0.241, 9.215], [8.218, 1.923, 11.591], [7.017, 6.782, 12.309], [4.834, 5.262, 12.072], [6.797, 8.0, 7.437], [0.4, 3.363, 9.228], [1.538, 8.068, 5.849], [9.853, 0.628, 8.117], [2.889, 5.972, 6.177], [6.051, 10.086, 5.996], [0.613, 7.311, 11.872], [1.056, 1.93, 9.622], [4.785, 4.361, 5.273], [2.861, 0.68, 12.216], [1.036, 4.627, 10.011], [4.381, 0.946, 11.836], [0.293, 0.507, 9.418], [9.567, 6.902, 5.628], [9.334, 3.286, 9.66], [8.163, 6.269, 11.242], [9.257, 1.289, 15.447], [9.976, 4.324, 5.597], [4.895, 9.647, 8.317], [7.15, 6.618, 8.23], [6.222, 2.207, 5.436], [1.066, 8.304, 13.009], [1.212, 7.556, 10.407], [7.487, 4.775, 5.163], [0.604, 3.731, 7.721], [3.409, 4.463, 6.156], [5.507, 8.925, 6.999], [6.265, 3.812, 5.722], [4.415, 3.846, 11.398], [2.792, 3.785, 11.626], [0.049, 7.833, 8.018], [8.134, 9.797, 12.407], [2.859, 7.511, 6.617], [8.386, 2.442, 14.751], [9.984, 9.557, 6.018], [4.029, -0.004, 15.724], [9.77, 0.587, 6.51], [8.858, 3.378, 21.154], [1.865, 8.629, 21.161], [7.108, 10.042, 21.639], [3.608, 0.983, 23.168], [-0.021, 4.534, 19.539], [3.696, 0.484, 17.715], [8.544, 8.267, 15.768], [5.36, 2.13, 22.742], [3.651, 9.74, 19.442], [9.263, 10.193, 15.139], [3.613, 8.674, 23.119], [4.842, 8.576, 15.664], [3.551, 7.166, 19.242], [1.861, 5.907, 21.351], [7.111, 6.233, 23.163], [0.029, 9.778, 19.397], [7.11, 4.792, 21.638], [1.86, 3.379, 21.157], [0.133, 2.039, 19.072], [5.363, 3.376, 21.155], [3.609, 10.042, 21.642], [3.587, 4.502, 19.404], [8.86, 8.627, 21.157], [5.248, 8.299, 19.089], [0.111, 6.233, 23.166], [5.358, 0.655, 21.354], [7.11, 0.984, 23.164], [8.762, 4.434, 17.312], [7.13, 5.781, 17.691], [3.741, 1.944, 19.214], [8.859, 2.13, 22.739], [3.611, 3.424, 23.113], [3.026, 8.357, 14.954], [1.862, 7.378, 22.743], [1.86, 0.656, 21.353], [0.109, 0.984, 23.166], [3.612, 6.231, 23.164], [0.194, 7.253, 19.384], [5.471, 9.619, 17.55], [6.994, 7.246, 19.076], [0.11, 10.044, 21.642], [3.61, 4.792, 21.637], [8.904, 8.346, 19.115], [5.464, 4.522, 17.418], [7.103, 0.483, 17.902], [1.995, 3.014, 19.126], [7.223, 4.54, 19.458], [9.035, 7.019, 17.552], [7.263, 1.974, 19.197], [5.361, 7.379, 22.739], [1.86, 2.13, 22.741], [0.109, 8.675, 23.117], [3.538, 5.644, 17.678], [1.819, 6.874, 17.322], [7.099, 9.787, 19.551], [8.86, 0.654, 21.351], [1.861, 8.338, 18.988], [5.358, 8.627, 21.154], [1.747, 3.229, 15.794], [3.332, 4.779, 15.735], [5.361, 5.904, 21.349], [1.91, 9.75, 17.518], [7.107, 8.675, 23.114], [4.948, 7.148, 17.16], [7.11, 3.426, 23.115], [9.843, 7.069, 14.916], [0.107, 3.426, 23.112], [0.11, 4.794, 21.639], [8.861, 7.379, 22.742], [8.861, 5.906, 21.351], [8.506, 9.455, 17.474], [8.894, 3.204, 19.012], [0.392, 1.582, 15.492], [5.174, 7.291, 13.849], [8.857, 1.444, 17.116], [0.312, 0.551, 17.763], [7.351, 6.495, 15.818], [5.075, 3.151, 15.272], [1.703, 4.323, 17.618], [5.284, 10.377, 12.649], [2.2, -0.034, 14.214], [5.502, 1.735, 17.269], [1.599, 6.659, 14.745], [6.351, 4.745, 14.073], [0.132, 5.799, 17.984], [2.087, 1.794, 17.374], [3.058, 2.306, 14.686], [0.499, 4.516, 15.012], [8.725, 4.798, 14.846], [5.456, 3.133, 19.037], [6.514, 8.944, 13.003], [6.757, 9.037, 14.988]]}, "notes_on_the_results": {"known_limit": "Where our DFT code holds a lanthanide's 4f shell in the core, it uses pslibrary's PAW files with an added f projector. That projector was set by agreement with VASP, so a repeat in VASP isn't wholly independent. "}, "run_times": ["melt and quench of 2 cells with the learned potential PET-MAD, 64 runs (164 atoms): 2,202 to 6,378 s each on 4 vCPUs (AMD EPYC, Intel Xeon).", "r²SCAN relaxation in our DFT code, 128 runs (164 atoms): 132 to 704 s each on 16 vCPUs (AMD EPYC, Intel Xeon).", "HSE06 single point in our DFT code, 4 runs (164 atoms): 435 to 778 s each on 16 vCPUs (AMD EPYC)."]}